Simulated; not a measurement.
{"formula": "TbCrO4", "space_group": "I4_1/amd", "property": "surface energy and work function", "of": {"face": "(1 0 1)", "termination": "O, with CrO at 1.69 Å and O at 2.45 Å beneath it as cut"}, "method": {"name": "r²SCAN on a slab", "program": "our DFT code", "known_error": "In our r²SCAN tests on four faces of Fe and Ni, work functions were 0.25 to 1.0 eV too low, and Fe's mean surface energy matched measurement; other magnets' are untested."}, "notes": ["The slab was started in the crystal's magnetic order, and no other was tried at the face.", "The surface stress is rough: in our test on one face of a metal, it went from 0.8 to 1.9 N/m with the mesh and the thickness.", "The moments are sizes, for each element's outermost atoms, however deep those lie. Each is within a sphere whose radius is about 0.4 of its atom's shortest bond, so a change in that bond at the face changes the value by that alone.", "The cut isn't flat, but goes round some atoms.", "The cut breaks 17.7 Tb–O (2.32 to 2.42 Å) bonds per nm², for the two new faces together.", "The slab's atoms weren't shaken in DFT, so any distortion that orders the orbitals at the face may have been missed. In our tests with a U on six faces whose ions have a choice of orbitals, shaking lowered two surface energies, by 12 and 23%.", "The slab is bare and stoichiometric. A learned potential (PET-OMat) chose its cut and starting positions, from which r²SCAN relaxed it. A reconstruction may have been missed, and no other thickness was tried.", "The remaining notes are on the crystal's structure and ground state.", "Tb is calculated as trivalent, with its 4f electrons held in the core, so their moment and levels are left out. Its PAW file is pslibrary's, regenerated with an added f projector that was set by agreement with VASP.", "Without a U, r²SCAN can turn an insulating oxide or halide with moments into a metal.", "r²SCAN can give a metal moments that are too large, or that the real one lacks, and can choose the wrong order."], "caution": "Some of these results are doubtful; see the notes after them.", "values": {"surface_energy_J_per_m2": 0.93, "work_function_eV": 5.51, "tensile_surface_stress_averaged_over_directions_N_per_m": 0.5, "outer_atoms_move_out_from_slab_middle_A": {"O": -0.06}, "moment_within_spheres_of_topmost_atoms_μB": {"Cr": 0.03}, "their_moment_within_spheres_in_the_crystal_μB": {"Cr": 0.77}}, "structure": {"origin_choice": 2, "cell": {"a": 7.136, "c": 6.251}, "sites": [["Tb", "4a", 0, 0.75, 0.125], ["Cr", "4b", 0, 0.25, 0.375], ["O", "16h", 0, 0.0682, 0.201]], "relaxed_in": "r²SCAN", "starting_structure": "a measured one from the Crystallography Open Database", "slab": {"atoms": 72, "thickness_A": 14.1, "surface_cell": {"a": 5.98, "b": 11.64, "gamma": 76.5}}}, "ground_state": {"method": "r²SCAN", "program": "our DFT code", "energy_above_hull_meV_per_atom": 0, "magnetic_order_without_4f_moments": "ferromagnetic", "kind_of_order_is_decided_in_this_method": false}, "notes_on_the_results": {"notes": ["In r²SCAN+U (U = 1 eV on Cr) the crystal has a gap of 0.39 eV. Here it's relaxed and cut without the U, which our slabs keep only for closed shells, or for magnets with a clear gap. The slab's d or f electrons may still have settled in other orbitals than the crystal's, which isn't checked directly.", "The remaining notes are on the crystal's structure and ground state.", "The magnetic order is undecided, since the lowest states are too close to rank with confidence.", "A distortion to a lower symmetry strains the crystal by up to 1.0% and shifts atoms by up to 0.07 Å, which is averaged out in the structure that is given."]}, "run_times": {"this_property": ["The learned potential PET-OMat, first guess at the structure, which DFT may not use (24 atoms): 7 s on 4 vCPUs (AMD EPYC).", "The learned potential PET-OMat, screening and relaxations of candidate slabs, 4 runs: from 1.9 min (at most 96 atoms, 1 face) to 9.9 min (at most 96 atoms, 9 faces) on 16 vCPUs (AMD EPYC), summing to 25 min.", "Our DFT code, r²SCAN relaxation in a fixed cell, 4 runs (spin-polarised, cell with vacuum): from 2.7 min (48 atoms, 49 k-points, 10 steps) to 7.4 min (72 atoms, 28 k-points, 9 steps) on 16 vCPUs (AMD EPYC), summing to 19 min.", "Our DFT code, r²SCAN single point, 7 runs (spin-polarised): from 84 s (24 atoms, 700 k-points) to 5.3 min (72 atoms, 50 k-points, cell with vacuum) on 16 vCPUs (AMD EPYC), summing to 19 min.", "Together these used 17 vCPU-hours.", "These runs were for 4 cuts of its faces together."]}}